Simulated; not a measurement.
{"formula": "Ti3Te2", "space_group": "I4/mmm", "property": "one free layer's structure and bands, and the energy to peel it off the crystal", "method": {"name": "r²SCAN+rVV10", "program": "dft", "known_error": "Layers with moments or a Hubbard U are all but untested against measurement, and in our tests of r²SCAN+rVV10 on others its exfoliation energies lay within the wide scatter of measurements for three crystals and 35% under the one measurement for a fourth, and of gapless layers only graphene has been compared, whose work function it put 0.3 eV too low."}, "notes": ["The layer's values leave out spin–orbit coupling.", "The free layer keeps the order of spins that it has within the crystal, and no other was tried.", "r²SCAN can give a metal moments that the real one lacks, so the layer's may be false, and so may the bands that it has with them.", "The shortest contact between the crystal's layers is Te–Te.", "The layer was relaxed with about 14 Å of vacuum between its images, keeping its symmetry, and wasn't tested for distortions or unstable vibrations. Its cell is converged to about 0.3% by its stress, with any steps made between relaxations in fixed cells.", "The space group and the ground state are the bulk crystal's, as are the sizes of the errors in the later notes, though their warnings about the method hold for the layer too."], "caution": "The crystal's structure or ground state is in some doubt; see the notes after the results.", "values": {"exfoliation_energy_meV_per_Å2": 26.8, "exfoliation_energy_meV_per_atom": 66, "layer_band_gap_eV": 0.0, "layer_states_at_fermi_level_per_eV_per_atom": 0.6, "layer_work_function_eV": 4.13, "layer_magnetic_order": "antiferromagnetic", "layer_thickness_between_outermost_nuclei_Å": 5.66, "layer_strain_when_freed_percent": 0.0, "layer_spacing_in_the_crystal_Å": 8.88, "shortest_contact_between_layers_Å": 4.06}, "structure": {"free_layer": {"layer_group_in_its_standard_setting": "p4/mmm", "cell": {"a": 4.984, "b": 4.984, "gamma": 90.0}, "columns": ["element", "x", "y", "height_Å", "moment_within_its_sphere_μB"], "atoms": [["Ti", 0.0, 0.5, -1.506, 0.0], ["Ti", 0.5, 0.0, -1.506, 0.0], ["Ti", 0.0, 0.0, 0.0, -0.93], ["Ti", 0.5, 0.5, 0.0, 0.93], ["Ti", 0.0, 0.5, 1.506, 0.0], ["Ti", 0.5, 0.0, 1.506, 0.0], ["Te", 0.0, 0.0, -2.832, 0.0], ["Te", 0.5, 0.5, -2.832, 0.0], ["Te", 0.0, 0.0, 2.832, 0.0], ["Te", 0.5, 0.5, 2.832, 0.0]], "relaxed_in": "r²SCAN+rVV10"}, "bulk_crystal": {"cell": {"a": 3.524, "c": 17.754}, "sites": [["Ti", "2a", 0, 0, 0], ["Ti", "4e", 0, 0, 0.4141], ["Te", "4e", 0, 0, 0.1597]], "relaxed_in": "r²SCAN+rVV10", "starting_structure": "a calculated one from the Alexandria database"}}, "ground_state": {"method": "r²SCAN+rVV10", "program": "dft", "energy_above_hull_meV_per_atom": 75, "magnetic_order": "antiferromagnetic"}, "notes_on_the_results": {"notes": ["The cell given is the layer's magnetic one, with 2 times the area of its chemical cell.", "The remaining notes are on the crystal's structure and ground state.", "Only some starts reach its moments, and DFT often gives such a metal moments that the real one lacks, so this one's may not be real."]}, "run_times": {"this_property": ["r²SCAN+rVV10 single point, 4 runs (10 atoms, spin-polarised): from 15 s (121 k-points, cell with vacuum) to 45 s (968 k-points) on 16 vCPUs (AMD EPYC), summing to 1.9 min.", "r²SCAN+rVV10 relaxation in a fixed cell, 2 runs (10 atoms, 121 k-points, spin-polarised, cell with vacuum): 17 s (4 steps) and 18 s (3 steps) on 16 vCPUs (AMD EPYC).", "r²SCAN+rVV10 single point with band energies (10 atoms, 121 k-points, bands at 75 k-points, spin-polarised, cell with vacuum): 38 s on 16 vCPUs (AMD EPYC).", "Together these used 49 vCPU-minutes."]}}